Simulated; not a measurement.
{"series": "A molecule breaks one of a surface atom's bonds (the etchant: HF; the surface: amorphous SiO₂ with 4.1 OH per nm²; the site: 1; the bond: to *O (a back bond); the atom's end groups: F₂; the atom's bonds to the solid: 2; the earlier steps: 1 × HF)", "what_changes": "the proton's relay", "about": "These values are gathered from the members' own records, and the series may have further members that aren't given here. A pair of members is compared in the methods that have both. The methods disagree on it if two put it in opposite orders, each by more than any stated margin, and it's otherwise too close to tell if one is within that margin. Signs are counted likewise. A percentage is null where the mean size is within the margin. Agreement between methods doesn't show that they're right.", "quantities": [{"quantity": "the barrier from the lowest earlier minimum on the surface to the saddle, in eV"}, {"quantity": "the largest rise on the whole way from the reactants to the products, any desorption included, in eV"}, {"quantity": "the saddle's energy from the gas, in eV"}, {"quantity": "the adsorption energy, in eV", "methods_and_checks": ["Plane-wave PAW DFT on slabs in the DFT code, with no zero-point terms. A learned potential proposed the structures, r²SCAN+rVV10 converged them, and any other method is a single point on those. Where 17 saddles from the same search were set against experiments, mostly for small molecules on silicon and metals, r²SCAN+rVV10's energy from the gas was off by 0.38 eV on average (70% of their mean size), and too low in 16. Against seven measured activation energies of eliminations from silanes, halodisilanes and germanes in the gas, r²SCAN+rVV10 with zero-point terms was off by 0.18 eV on average (8%), and missed our mark on the changes between like reactions (0.28 eV off, or about 100% of their mean size). On those molecules ωB97M-V (7%) and CCSD(T) (5%) met our marks. The highest step of one atom's removal didn't predict the measured activation energies of eight whole etches of Si and SiO₂, and missed our mark. Three of those, all by halogens or their atoms, had a stage for which no path to a stable product was found, and the other five were off by 0.8 eV on average (about 80%). RPBE has no dispersion term, so can put a state that dispersion binds, as it does a large adsorbed molecule, far too high. The methods' agreement is therefore also counted without it. A value “on a cluster” is a hybrid's on the slab, corrected to the named method on a cluster that is cut from it, and so isn't independent of that hybrid's."], "members": [{"member": "HF", "note": "Its own record lists a doubt.", "r²SCAN+rVV10": -1.3, "CCSD(T) on a cluster": -1.16, "HSE06-D3(BJ)": -1.2, "rev-vdW-DF2": -1.21, "RPBE": -0.68, "ωB97M-V": -1.18}, {"member": "H₂O", "note": "Its own record lists a doubt.", "r²SCAN+rVV10": -1.42, "CCSD(T) on a cluster": -1.28, "HSE06-D3(BJ)": -1.34, "rev-vdW-DF2": -1.36, "RPBE": -0.78, "ωB97M-V": -1.31}, {"member": "NH₃", "note": "Its own record lists a doubt. In its adsorbed complex a proton is shared or has passed to a base.", "r²SCAN+rVV10": -1.84, "CCSD(T) on a cluster": -1.56, "HSE06-D3(BJ)": -1.74, "rev-vdW-DF2": -1.8, "RPBE": -1.1, "ωB97M-V": -1.63}, {"member": "a group of the surface", "note": "Its own record lists a doubt.", "r²SCAN+rVV10": -0.68, "CCSD(T) on a cluster": -0.59, "HSE06-D3(BJ)": -0.61, "rev-vdW-DF2": -0.61, "RPBE": -0.28, "ωB97M-V": -0.6}, {"member": "none", "note": "Its own record lists a doubt.", "r²SCAN+rVV10": -0.68, "CCSD(T) on a cluster": -0.59, "HSE06-D3(BJ)": -0.61, "rev-vdW-DF2": -0.61, "RPBE": -0.28, "ωB97M-V": -0.6}], "agreement": {"margin": 0.03, "all methods but CCSD(T) on a cluster and RPBE": {"on_each_member's_sign": {"agree": 5, "disagree": 0}, "on_each_pair's_order": {"agree": 9, "disagree": 0, "too_close_to_tell": 1}}, "all methods": {"on_each_member's_sign": {"agree": 5, "disagree": 0}, "on_each_pair's_order": {"agree": 9, "disagree": 0, "too_close_to_tell": 1}}, "HSE06-D3(BJ) against r²SCAN+rVV10": {"on_each_member's_sign": {"agree": 5, "disagree": 0}, "on_each_pair's_order": {"agree": 9, "disagree": 0, "too_close_to_tell": 1}, "mean_difference": 0.084, "mean_absolute_difference_as_percent_of_the_mean_size": 7.1, "mean_absolute_difference_in_changes_between_members_as_percent_of_their_mean_size": 2.9}, "rev-vdW-DF2 against r²SCAN+rVV10": {"on_each_member's_sign": {"agree": 5, "disagree": 0}, "on_each_pair's_order": {"agree": 9, "disagree": 0, "too_close_to_tell": 1}, "mean_difference": 0.066, "mean_absolute_difference_as_percent_of_the_mean_size": 5.6, "mean_absolute_difference_in_changes_between_members_as_percent_of_their_mean_size": 3.6}, "ωB97M-V against r²SCAN+rVV10": {"on_each_member's_sign": {"agree": 5, "disagree": 0}, "on_each_pair's_order": {"agree": 9, "disagree": 0, "too_close_to_tell": 1}, "mean_difference": 0.12, "mean_absolute_difference_as_percent_of_the_mean_size": 10.1, "mean_absolute_difference_in_changes_between_members_as_percent_of_their_mean_size": 9.8}, "CCSD(T) on a cluster against r²SCAN+rVV10": {"on_each_member's_sign": {"agree": 5, "disagree": 0}, "on_each_pair's_order": {"agree": 9, "disagree": 0, "too_close_to_tell": 1}, "mean_difference": 0.148, "mean_absolute_difference_as_percent_of_the_mean_size": 12.5, "mean_absolute_difference_in_changes_between_members_as_percent_of_their_mean_size": 14.1}, "RPBE against r²SCAN+rVV10": {"on_each_member's_sign": {"agree": 5, "disagree": 0}, "on_each_pair's_order": {"agree": 9, "disagree": 0, "too_close_to_tell": 1}, "mean_difference": 0.56, "mean_absolute_difference_as_percent_of_the_mean_size": 47.3, "mean_absolute_difference_in_changes_between_members_as_percent_of_their_mean_size": 30.1}}}, {"quantity": "the reaction energy, in eV", "methods_and_checks": ["Plane-wave PAW DFT on slabs in the DFT code, with no zero-point terms. A learned potential proposed the structures, r²SCAN+rVV10 converged them, and any other method is a single point on those. Where 17 saddles from the same search were set against experiments, mostly for small molecules on silicon and metals, r²SCAN+rVV10's energy from the gas was off by 0.38 eV on average (70% of their mean size), and too low in 16. Against seven measured activation energies of eliminations from silanes, halodisilanes and germanes in the gas, r²SCAN+rVV10 with zero-point terms was off by 0.18 eV on average (8%), and missed our mark on the changes between like reactions (0.28 eV off, or about 100% of their mean size). On those molecules ωB97M-V (7%) and CCSD(T) (5%) met our marks. The highest step of one atom's removal didn't predict the measured activation energies of eight whole etches of Si and SiO₂, and missed our mark. Three of those, all by halogens or their atoms, had a stage for which no path to a stable product was found, and the other five were off by 0.8 eV on average (about 80%). RPBE has no dispersion term, so can put a state that dispersion binds, as it does a large adsorbed molecule, far too high. The methods' agreement is therefore also counted without it. A value “on a cluster” is a hybrid's on the slab, corrected to the named method on a cluster that is cut from it, and so isn't independent of that hybrid's. A relay comes back unchanged, so it can't change this energy. Any differences here only show which forms of the surface and the product each case's search found."], "members": [{"member": "HF", "note": "Its own record lists a doubt.", "r²SCAN+rVV10": -0.69, "CCSD(T) on a cluster": -0.59, "HSE06-D3(BJ)": -0.58, "rev-vdW-DF2": -0.62, "RPBE": -0.48, "ωB97M-V": -0.62}, {"member": "H₂O", "note": "Its own record lists a doubt.", "r²SCAN+rVV10": -0.66, "CCSD(T) on a cluster": -0.57, "HSE06-D3(BJ)": -0.55, "rev-vdW-DF2": -0.59, "RPBE": -0.44, "ωB97M-V": -0.6}, {"member": "NH₃", "note": "Its own record lists a doubt. In its adsorbed complex a proton is shared or has passed to a base.", "r²SCAN+rVV10": -0.66, "CCSD(T) on a cluster": -0.57, "HSE06-D3(BJ)": -0.55, "rev-vdW-DF2": -0.59, "RPBE": -0.44, "ωB97M-V": -0.6}, {"member": "a group of the surface", "note": "Its own record lists a doubt. It's to the lowest product found, which is at another bond or site than the path. The path's own is -0.50 eV in r²SCAN+rVV10.", "r²SCAN+rVV10": -0.69, "CCSD(T) on a cluster": -0.6, "HSE06-D3(BJ)": -0.58, "rev-vdW-DF2": -0.62, "RPBE": -0.48, "ωB97M-V": -0.62}, {"member": "none", "note": "Its own record lists a doubt.", "r²SCAN+rVV10": -0.69, "CCSD(T) on a cluster": -0.6, "HSE06-D3(BJ)": -0.58, "rev-vdW-DF2": -0.62, "RPBE": -0.48, "ωB97M-V": -0.62}], "agreement": {"margin": 0.03, "all methods but CCSD(T) on a cluster and RPBE": {"on_each_member's_sign": {"agree": 5, "disagree": 0}, "on_each_pair's_order": {"agree": 0, "disagree": 0, "too_close_to_tell": 10}}, "all methods": {"on_each_member's_sign": {"agree": 5, "disagree": 0}, "on_each_pair's_order": {"agree": 0, "disagree": 0, "too_close_to_tell": 10}}, "HSE06-D3(BJ) against r²SCAN+rVV10": {"on_each_member's_sign": {"agree": 5, "disagree": 0}, "on_each_pair's_order": {"agree": 0, "disagree": 0, "too_close_to_tell": 10}, "mean_difference": 0.11, "mean_absolute_difference_as_percent_of_the_mean_size": 16.2, "mean_absolute_difference_in_changes_between_members_as_percent_of_their_mean_size": null}, "rev-vdW-DF2 against r²SCAN+rVV10": {"on_each_member's_sign": {"agree": 5, "disagree": 0}, "on_each_pair's_order": {"agree": 0, "disagree": 0, "too_close_to_tell": 10}, "mean_difference": 0.07, "mean_absolute_difference_as_percent_of_the_mean_size": 10.3, "mean_absolute_difference_in_changes_between_members_as_percent_of_their_mean_size": null}, "ωB97M-V against r²SCAN+rVV10": {"on_each_member's_sign": {"agree": 5, "disagree": 0}, "on_each_pair's_order": {"agree": 0, "disagree": 0, "too_close_to_tell": 10}, "mean_difference": 0.066, "mean_absolute_difference_as_percent_of_the_mean_size": 9.7, "mean_absolute_difference_in_changes_between_members_as_percent_of_their_mean_size": null}, "CCSD(T) on a cluster against r²SCAN+rVV10": {"on_each_member's_sign": {"agree": 5, "disagree": 0}, "on_each_pair's_order": {"agree": 0, "disagree": 0, "too_close_to_tell": 10}, "mean_difference": 0.092, "mean_absolute_difference_as_percent_of_the_mean_size": 13.6, "mean_absolute_difference_in_changes_between_members_as_percent_of_their_mean_size": null}, "RPBE against r²SCAN+rVV10": {"on_each_member's_sign": {"agree": 5, "disagree": 0}, "on_each_pair's_order": {"agree": 0, "disagree": 0, "too_close_to_tell": 10}, "mean_difference": 0.214, "mean_absolute_difference_as_percent_of_the_mean_size": 31.6, "mean_absolute_difference_in_changes_between_members_as_percent_of_their_mean_size": null}}}]}